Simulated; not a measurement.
{"formula": "Cs4NdAc3S8", "space_group": "R-3m", "property": "orbital make-up of the electronic states", "method": {"name": "r²SCAN+rVV10, with Löwdin's projections of the states", "program": "our DFT code", "known_error": "In our tests on 61 crystals, our DFT code and VASP agreed within 0.05 eV on a centre and 1 point on a share nine times in ten, but another choice of orbitals often changes a share by 10 to 60% of itself, and typically moves a centre by 0.1 eV, or by 0.3 for an early metal's d and 0.7 for a metal's p."}, "notes": ["Our DFT code projects the states on free atoms' orbitals, made orthogonal by Löwdin's method, and our own script averages over energy, so counts and shares are approximate.", "A shell's centre is the mean energy of the middle 80% of its filled states, over all its element's atoms, and its marks are the means around their 10% and 90% points. Its count includes its share of the bonds, so a formally empty shell has one too.", "Energies are from the valence-band top, and states are counted down to −12 eV, or −17 for Cs 5p, Nd 5d, Ac 6d and S 3p. A shell may have gaps between its marks, so its centre is a mean and needn't be a level. Weight in a distant band can pull a mark far out, and the centre too.", "The shares of the highest filled and the lowest empty state are means over any states that are degenerate with them. Those within 0.3 eV can differ, since a flatter band nearby can outweigh that state.", "The rest of the states lies in shells that aren't named, such as most elements' outer s, or in no orbital, as between the atoms. Most metals' empty p shells aren't projected on, so their neighbours' counts and shares take in part of that weight.", "The empty d shell of Cs isn't projected on, so the other atoms' shares take in part of that weight.", "The d shells of Nd and Ac are wide enough to take in part of the neighbours' states, so their weight in the filled states can be too high.", "The f shell of Ac is empty in the free atom, so its count is mixed in from other states, and its weight in the filled states depends much on the projection.", "These states are calculated without spin–orbit coupling, which would split Cs 5p.", "The remaining notes are on the crystal's structure and ground state.", "Nd is calculated as trivalent, with its 4f electrons held in the core, so their moment and levels are left out. Its PAW file is pslibrary's, regenerated with an added f projector that was set by agreement with VASP.", "The gap in r²SCAN+rVV10 is usually too narrow, but the 4f levels that are left out, above all Pr's and Tb's, can really lie inside a wide gap, and make the real one narrower still.", "The ground state's values with spin–orbit coupling are our DFT code's without it, plus the changes that VASP finds in r²SCAN, since our DFT code can't add it with our PAW files that hold 4f electrons in the core."], "values": {"filled_shells": {"Cs 5p": {"electrons_per_atom": 5.9, "centre_eV": -7.49, "lower_mark_eV": -7.9, "upper_mark_eV": -7.2}, "Nd 5d": {"electrons_per_atom": 1.7, "centre_eV": null, "lower_mark_eV": null, "upper_mark_eV": -0.6}, "Ac 6d": {"electrons_per_atom": 1.7, "centre_eV": null, "lower_mark_eV": null, "upper_mark_eV": -0.6}, "Ac 5f": {"electrons_per_atom": 0.5, "centre_eV": -1.87, "lower_mark_eV": -10.1, "upper_mark_eV": -0.1}, "S 3p": {"electrons_per_atom": 4.9, "centre_eV": -0.85, "lower_mark_eV": -1.8, "upper_mark_eV": -0.2}}, "shares_within_0.3_eV_of_the_valence_band_top_percent": {"S 3p": 89, "Ac 5f": 4, "Ac 6d": 2, "the rest": 5}, "shares_within_0.3_eV_of_the_conduction_band_bottom_percent": {"Ac 6d": 43, "Nd 5d": 20, "S 3p": 6, "Ac 5f": 1, "the rest": 29}, "shares_of_the_highest_filled_state_percent": {"S 3p": 91, "Ac 5f": 7, "the rest": 2}, "shares_of_the_lowest_empty_state_percent": {"Ac 6d": 40, "Nd 5d": 25, "S 3p": 6, "the rest": 28}}, "structure": {"cell": {"a": 8.787, "c": 24.176}, "sites": [["Cs", "3a", 0, 0, 0], ["Cs", "9e", 0.5, 0, 0], ["Nd", "3b", 0, 0, 0.5], ["Ac", "9d", 0.5, 0, 0.5], ["S", "6c", 0, 0, 0.2321], ["S", "18h", 0.1614, 0.8386, 0.5639]], "relaxed_in": "r²SCAN+rVV10", "starting_structure": "a calculated one from the Alexandria database"}, "ground_state": {"method": "r²SCAN+rVV10", "program": "our DFT code", "energy_above_hull_meV_per_atom": 8, "magnetic_order_without_4f_moments": "none"}, "notes_on_the_results": {"notes": ["Part of Nd 5d lies far down, among the s bands, which pull its lower mark down to −10.0 eV, and can pull its centre too, which comes out at −2.03 eV, so neither is given as a value.", "Part of Ac 6d lies far down, among the s bands, which pull its lower mark down to −10.7 eV, and can pull its centre too, which comes out at −2.79 eV, so neither is given as a value.", "The highest energy at which Cs 5p holds most of the states is −7.17 eV, and the next band begins 4.95 eV above that."]}, "run_times": {"this_property": ["Our DFT code, r²SCAN+rVV10 single point with density of states (16 atoms, 4×4×4 k-mesh, 8×8×8 k-mesh for the density of states): 84 s on 16 vCPUs (Intel Xeon)."]}}